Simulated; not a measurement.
{"formula": "Sc3Zr3In", "space_group": "P6_3/m", "property": "magnetic ground state among collinear orders", "method": {"name": "r²SCAN", "program": "dft", "known_error": "On metals with no moment on V to Ni or in an f shell in our tests, it told rightly whether a magnet has a net moment or is an antiferromagnet in 4 of 7, gave moments to 7 of 18 that have no magnetic order, and made weak magnets' moments several times too large. Its competing phases and elements may have used any of our builds. Put on one zero, their energies agreed within 0.13 meV per atom in nine of ten, but about one magnetic run in fifty ended in another state."}, "notes": ["The moments are spins alone, and a site's is that within a sphere whose radius is about 0.4 of its atom's shortest bond."], "caution": "Some of these results are doubtful; see the notes after them.", "structure": {"cell": {"a": 8.59, "c": 5.148}, "sites": [["Sc", "6h", 0.4733, 0.0984, 0.25], ["Zr", "6h", 0.0624, 0.8264, 0.25], ["In", "2c", "1/3", "2/3", 0.25]], "relaxed_in": "r²SCAN", "starting_structure": "a calculated one from the Alexandria database"}, "values": {"magnetic_order": "antiferromagnetic", "kind_of_order_is_decided_in_this_method": false, "net_moment_μB_per_formula_unit": 0.0, "site_moments_μB": {"Sc": [0.25, -0.25, 0.17, -0.17, 0.09, -0.09], "Zr": [0.27, -0.27, 0.16, -0.16, 0.13, -0.13]}, "list_of_orders": [{"order": "the ground state's order (spins opposed in all of the Sc–Zr pairs at 3.11 Å and 1/3 of the Sc–Sc pairs at 3.23 Å)", "energy_meV_per_magnetic_atom": -1.4}, {"order": "parallel spins (0.1 μB on Zr)", "energy_meV_per_magnetic_atom": 0}, {"order": "spins opposed in 1/4 of the Sc–Sc pairs at 3.23 Å (no moment on Zr)", "energy_meV_per_magnetic_atom": 1.5}]}, "ground_state": {"method": "r²SCAN", "program": "dft", "energy_above_hull_meV_per_atom": 83}, "notes_on_the_results": {"notes": ["By their coarse meshes of k-points, the list's energies can be several meV off.", "The magnetic order is undecided, since the lowest states are too close to rank with confidence. One of them has a net moment of 1.2 μB per formula unit, and the values are for another. Spins are opposed in all of the Sc–Zr pairs at 3.11 Å and in all of the Zr–Zr pairs at 3.15 Å. DFT often gives a metal weak moments that the real one lacks, so this one's may not be real.", "This is the lowest state found from 11 collinear starts. The list's distances and energies, per magnetic atom, are from rougher runs with fewer k-points, on the structure relaxed from parallel spins. With the full k-points, and relaxed only where that promised a gain, this state lies 1.2 meV per magnetic atom below parallel spins. Relaxing this order promised next to no gain, so its structure is the one to which the parallel start relaxed. The list leaves out the state without moments, which lies at +18.1. The atoms that count as magnetic here are 2/3 of the Sc and 2/3 of the Zr."]}}